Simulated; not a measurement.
{"formula": "Rb3As2Br9", "space_group": "P-3m1", "property": "spin–orbit splittings at the band edges", "method": {"name": "r²SCAN with spin–orbit coupling", "program": "dft", "known_error": "In our tests on 11 semiconductors with no atom heavier than tellurium, r²SCAN's split-off energies were typically 5% under the measured ones (in Carrier and Wei, arXiv:cond-mat/0403409), while its gaps are usually too narrow, and its spin splittings have had only one test against measurement (Sakano et al., arXiv:1205.3005)."}, "notes": ["The bands, and so the gap, were made self-consistent with spin–orbit coupling, with no atom moved.", "The crystal has an inversion, which with time reversal keeps every level twofold, so no band's spins are split.", "Coordinates of k are in the reciprocal axes of the conventional cell.", "The remaining notes are on the crystal's structure and ground state.", "The gap of a halide in r²SCAN+rVV10 is typically 25 to 35% too narrow, by our tests."], "values": {"r²SCAN_gap_without_the_coupling_eV": 2.02, "r²SCAN_gap_with_the_coupling_eV": 1.98, "valence_top_at": "near k = (0.08, 0.04, 0)", "conduction_bottom_at": "Γ", "valence_spin_splitting_meV": 0, "valence_spin_splitting_coefficient_α_eV_Å": 0, "conduction_spin_splitting_meV": 0, "conduction_spin_splitting_coefficient_α_eV_Å": 0}, "structure": {"cell": {"a": 7.51, "c": 9.24}, "sites": [["Rb", "1a", 0, 0, 0], ["Rb", "2d", "1/3", "2/3", 0.3224], ["As", "2d", "1/3", "2/3", 0.8095], ["Br", "3e", 0.5, 0, 0], ["Br", "6i", 0.171, 0.829, 0.6646]], "relaxed_in": "r²SCAN+rVV10", "starting_structure": "a calculated one, made by putting other elements into a structure from the Materials Project or the Crystallography Open Database and relaxing it with the learned potential PET-OMat"}, "ground_state": {"method": "r²SCAN+rVV10", "program": "dft", "energy_above_hull_meV_per_atom": 0, "magnetic_order": "none"}, "notes_on_the_results": {"notes": ["Without the coupling, neither edge is a threefold level that lies clear of the other bands, so no split-off energy is given."]}, "run_times": {"this_property": ["r²SCAN single point, 2 runs (14 atoms): 12 s (18 k-points) and 29 s (100 k-points) on 4 vCPUs (Intel Xeon).", "r²SCAN single point with band energies, 4 runs (14 atoms, 18 k-points): from 15 s to 20 s (both of those: bands at 15 k-points) on 4 vCPUs (Intel Xeon), summing to 71 s.", "r²SCAN+SOC single point with band energies (14 atoms, 18 k-points, with a search for the band edges over many further k-points): 11 s on 16 vCPUs (Intel Xeon).", "Together these used 10 vCPU-minutes."]}}